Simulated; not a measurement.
{"series": "The transition-metal-rich antiphase boundary on (1 0 0), with the vector 1/2[1 -1 1], in CsCl type conductors", "what_changes": "the conductor", "about": "These values are gathered from the members' own records, and the series may have further members that aren't given here. A pair of members is compared in the methods that have both. The methods disagree on it if two put it in opposite orders, each by more than any stated margin, and it's otherwise too close to tell if one is within that margin. Signs are counted likewise. A percentage is null where the mean size is within the margin. Agreement between methods doesn't show that they're right.", "quantities": [{"quantity": "the specific resistance at 300 K, in fΩ m²", "methods_and_checks": [{"for": ["CoAl (CsCl type)"], "about": "A resistance is from the Landauer transmission, and leaves out the perfect crystals' ballistic one. We found no usable measurement of the resistance of a boundary or fault in such a compound. On elemental metals' clean boundaries this method missed its lab check, as in earlier studies, since real polycrystals resisted up to several times as much. These energies haven't been compared with measurements."}, {"for": ["IrAl (CsCl type)", "NiAl (CsCl type)", "OsAl (CsCl type)", "RhAl (CsCl type)", "RuAl (CsCl type)", "ScAl (CsCl type)"], "about": "Plane-wave DFT, of a sharp fault that r²SCAN relaxed. A resistance is from the Landauer transmission, and leaves out the perfect crystals' ballistic one. We found no usable measurement of the resistance of a boundary or fault in such a compound. On elemental metals' clean boundaries this method missed its lab check, as in earlier studies, since real polycrystals resisted up to several times as much. These energies haven't been compared with measurements."}], "members": [{"member": "CoAl (CsCl type)"}, {"member": "IrAl (CsCl type)", "r²SCAN": 13.5, "PBEsol": 11.8, "LAK": 17.8, "PBEsol+SOC": 18.2}, {"member": "NiAl (CsCl type)", "r²SCAN": 0.358, "PBEsol": 0.344, "LAK": 0.393}, {"member": "OsAl (CsCl type)", "r²SCAN": 4.29, "PBEsol": 4.05, "LAK": 4.54, "PBEsol+SOC": 5.45}, {"member": "RhAl (CsCl type)", "r²SCAN": 5.34, "PBEsol": 5.05, "LAK": 5.83}, {"member": "RuAl (CsCl type)", "r²SCAN": 3.71, "PBEsol": 3.54, "LAK": 3.93}, {"member": "ScAl (CsCl type)", "note": "Moments lower the cell by 0.23 eV in r²SCAN (with up to 0.6 μB), 0.01 eV in PBEsol (with up to 0.4 μB) and 0.05 eV in RPBE (with up to 0.5 μB). Every method finds them, so they may well be real. The energy takes that state, unrelaxed, but the structure and the resistance are those of the higher state without spin.", "r²SCAN": 2.97, "PBEsol": 3.4, "LAK": 2.83}]}]}